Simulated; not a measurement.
{"formula": "Y2MgAu2", "space_group": "P4/mbm", "property": "orbital make-up of the electronic states", "method": {"name": "r²SCAN, with Löwdin's projections of the states", "program": "our DFT code", "known_error": "In our tests on 61 crystals, our DFT code and VASP agreed within 0.05 eV on a centre and 1 point on a share nine times in ten, but another choice of orbitals often changes a share by 10 to 60% of itself, and typically moves a centre by 0.1 eV, or by 0.3 for an early metal's d and 0.7 for a metal's p."}, "notes": ["Our DFT code projects the states on free atoms' orbitals, made orthogonal by Löwdin's method, and our own script averages over energy, so counts and shares are approximate.", "A shell's centre is the mean energy of the middle 80% of its filled states, over all its element's atoms, and its marks are the means around their 10% and 90% points. Its count includes its share of the bonds, so a formally empty shell has one too.", "Energies are from the Fermi level, and states are counted down to −12 eV, or −17 for Y 4d. A shell may have gaps between its marks, so its centre is a mean and needn't be a level. Weight in a distant band can pull a mark far out, and the centre too.", "Densities of states are of both spins, and are converged to about 5%, except beside narrow peaks and in dips. Those at the Fermi level are averaged over about 0.1 eV, so beside a steep edge they take in its tail.", "The rest of the states lies in shells that aren't named, such as most elements' outer s, or in no orbital, as between the atoms. Most metals' empty p shells aren't projected on, so their neighbours' counts and shares take in part of that weight.", "The d shell of Y is wide enough to take in part of the neighbours' states, so its weight in the filled states and at the Fermi level can be too high.", "These states are calculated without spin–orbit coupling, which would split Au 5d."], "structure": {"cell": {"a": 7.898, "c": 3.792}, "sites": [["Y", "4g", 0.1654, 0.6654, 0], ["Mg", "2b", 0, 0, 0.5], ["Au", "4h", 0.366, 0.866, 0.5]], "relaxed_in": "r²SCAN", "starting_structure": "a calculated one, made by putting other elements into a structure from the Materials Project or the Crystallography Open Database and relaxing it with the learned potential PET-OMat"}, "values": {"filled_shells": {"Y 4d": {"electrons_per_atom": 2.3, "centre_eV": -2.24, "lower_mark_eV": -5.6, "upper_mark_eV": -0.2}, "Au 5d": {"electrons_per_atom": 9.6, "centre_eV": -5.15, "lower_mark_eV": -5.8, "upper_mark_eV": -4.4}}, "states_at_the_fermi_level_per_eV_per_atom": 0.95, "mean_states_per_eV_per_atom_in_ranges_from_the_fermi_level": {"−1.5 to 0 eV": 0.52, "−0.3 to 0 eV": 0.84, "0 to 0.3 eV": 0.78, "0 to 1.5 eV": 0.64}, "shares_at_the_fermi_level_percent": {"Y 4d": 60, "Au 5d": 3, "the rest": 37}, "states_at_the_fermi_level_per_eV_per_atom_of_its_element": {"Y 4d": 1.43, "Au 5d": 0.071}}, "ground_state": {"method": "r²SCAN", "program": "our DFT code", "energy_above_hull_meV_per_atom": 18, "magnetic_order": "none"}, "notes_on_the_results": {"notes": ["Within 1.5 eV of the Fermi level the density of states, per eV and atom and averaged over about 0.1 eV, is highest (0.97) at −0.05 eV. It stays above half of that from −0.58 to +0.42 eV. Within 1.5 eV of the Fermi level it is lowest (0.22) at the lower end of that range."]}, "run_times": {"this_property": ["Our DFT code, r²SCAN single point with density of states (10 atoms, 225 k-points, 1,377-point k-mesh for the density of states): 15 s on 16 vCPUs (AMD EPYC)."]}}